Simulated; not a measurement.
{"formula": "TbBS3", "space_group": "Pna2_1", "property": "orbital make-up of the electronic states", "method": {"name": "r²SCAN, with Löwdin's projections of the states", "program": "our DFT code", "known_error": "In our tests on 61 crystals, our DFT code and VASP agreed within 0.05 eV on a centre and 1 point on a share nine times in ten, but another choice of orbitals often changes a share by 10 to 60% of itself, and typically moves a centre by 0.1 eV, or by 0.3 for an early metal's d and 0.7 for a metal's p."}, "notes": ["Our DFT code projects the states on free atoms' orbitals, made orthogonal by Löwdin's method, and our own script averages over energy, so counts and shares are approximate.", "A shell's centre is the mean energy of the middle 80% of its filled states, over all its element's atoms, and its marks are the means around their 10% and 90% points. Its count includes its share of the bonds, so a formally empty shell has one too.", "Energies are from the valence-band top, and states are counted down to −17 eV. A shell may have gaps between its marks, so its centre is a mean and needn't be a level. Weight in a distant band can pull a mark far out, and the centre too.", "The shares of the highest filled and the lowest empty state are means over any states that are degenerate with them. Those within 0.3 eV can differ, since a flatter band nearby can outweigh that state.", "The rest of the states lies in shells that aren't named, such as most elements' outer s, or in no orbital, as between the atoms. Most metals' empty p shells aren't projected on, so their neighbours' counts and shares take in part of that weight.", "The d shell of Tb is wide enough to take in part of the neighbours' states, so its weight in the filled states can be too high.", "The remaining notes are on the crystal's structure and ground state.", "Tb is calculated as trivalent, with its 4f electrons held in the core, so their moment and levels are left out. Its PAW file is pslibrary's, regenerated with an added f projector that was set by agreement with VASP.", "The gap in r²SCAN is usually too narrow, but the 4f levels that are left out, above all Pr's and Tb's, can really lie inside a wide gap, and make the real one narrower still."], "structure": {"cell": {"a": 7.192, "b": 6.145, "c": 8.729}, "sites": [["Tb", "4a", 0.1213, 0.0535, 0], ["B", "4a", 0.1419, 0.6022, 0.1679], ["S", "4a", 0.0088, 0.373, 0.5041], ["S", "4a", 0.1746, 0.8274, 0.3014], ["S", "4a", 0.2079, 0.8656, 0.6955]], "relaxed_in": "r²SCAN", "starting_structure": "a measured one from the Crystallography Open Database"}, "values": {"filled_shells": {"Tb 5d": {"electrons_per_atom": 1.7, "centre_eV": null, "lower_mark_eV": null, "upper_mark_eV": -0.8}, "B 2p": {"electrons_per_atom": 2.2, "centre_eV": null, "lower_mark_eV": null, "upper_mark_eV": -2.2}, "S 3p": {"electrons_per_atom": 4.5, "centre_eV": -2.42, "lower_mark_eV": -5.3, "upper_mark_eV": -0.5}}, "shares_within_0.3_eV_of_the_valence_band_top_percent": {"S 3p": 91, "Tb 5d": 4, "B 2p": 2, "the rest": 3}, "shares_within_0.3_eV_of_the_conduction_band_bottom_percent": {"B 2p": 38, "Tb 5d": 34, "S 3p": 15, "the rest": 13}, "shares_of_the_highest_filled_state_percent": {"S 3p": 93, "Tb 5d": 4, "B 2p": 1, "the rest": 2}, "shares_of_the_lowest_empty_state_percent": {"B 2p": 42, "Tb 5d": 33, "S 3p": 14, "the rest": 12}}, "ground_state": {"method": "r²SCAN", "program": "our DFT code", "energy_above_hull_meV_per_atom": 15, "magnetic_order_without_4f_moments": "none"}, "notes_on_the_results": {"notes": ["Part of Tb 5d lies far down, among the s bands, which pull its lower mark down to −11.6 eV, and can pull its centre too, which comes out at −3.42 eV, so neither is given as a value.", "Part of B 2p lies far down, among the s bands, which pull its lower mark down to −12.4 eV, and can pull its centre too, which comes out at −6.49 eV, so neither is given as a value."]}, "run_times": {"this_property": ["Our DFT code, r²SCAN single point with density of states (20 atoms, 48 k-points, 504-point k-mesh for the density of states): 43 s on 16 vCPUs (AMD EPYC)."]}}